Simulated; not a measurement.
{"formula": "BaSc2Si3O10", "space_group": "P2_1/m", "property": "point defect", "of": {"defect": "O vacancy", "site": ["O", "4f", 0.4587, 0.1424, 0.1686]}, "method": {"name": "HSE06 supercell at one k-point, with the atoms held where r²SCAN left them after a search in PBEsol, and corrected for its size", "program": "VASP 6.6.1, with our DFT code for the band gap and the permittivities, and pydefect 0.10.1 for the correction", "known_error": "Seven anion vacancies' levels were 0.5 eV from measured ones on average."}, "notes": ["Charges from +2 to 0 were calculated, in a supercell of 96 atoms whose images lie 9.6 Å apart. There, at one mean-value k-point, away from Γ, VASP relaxed ten defect structures with PBEsol, and then, with r²SCAN, the best at each charge that the defect held. A relaxation stops, often at its first step in the second functional, once it is predicted to gain under 4 meV more in the first or 8 meV in the second, and that gain is counted. One that runs out of steps may have up to 50 meV left. The size correction (after Kumagai and Oba) uses a static permittivity of 9.6 to 10.5 by axis. Of three sites it is on the one that is lowest at a charge of +2, by 0.92 and 1.18 eV in PBEsol. Its other charges were started only there, and on another site its levels may differ. Of the six sites that O has, only three were calculated.", "The remaining notes are on the crystal's structure and ground state.", "The gap in r²SCAN is typically 20 to 30% too narrow, by our tests."], "caution": "Some of these results are doubtful; see the notes after them.", "values": {"host_band_gap_eV": 6.84, "stable_charges": [2, 0], "further_charges_may_be_stable": true, "transition_levels": [{"charges": "+2/0", "above_valence_band_eV": 3.79, "below_conduction_band_eV": 3.05}]}, "structure": {"cell": {"a": 5.281, "b": 11.948, "c": 6.602, "beta": 107.19}, "sites": [["Ba", "2e", 0.2396, 0.25, 0.4758], ["Sc", "4f", 0.1518, 0.6018, 0.1777], ["Si", "2e", 0.427, 0.25, 0.0121], ["Si", "4f", 0.3028, 0.5537, 0.7104], ["O", "2e", 0.1238, 0.25, 0.8614], ["O", "2e", 0.6539, 0.25, 0.8928], ["O", "4f", 0.102, 0.5424, 0.8577], ["O", "4f", 0.1482, 0.6116, 0.4865], ["O", "4f", 0.4566, 0.0608, 0.6989], ["O", "4f", 0.4587, 0.1424, 0.1686]], "relaxed_in": "r²SCAN", "starting_structure": "a measured one from the Crystallography Open Database"}, "ground_state": {"method": "r²SCAN", "program": "our DFT code", "energy_above_hull_meV_per_atom": 0, "magnetic_order": "none"}, "notes_on_the_results": {"notes": ["VASP then ran HSE06 on three of the defect's structures and on the perfect cell, with the atoms held. Those are the states that were stable in r²SCAN or might become so, and the hybrid hasn't tested any other charge. The valence-band top is the perfect cell's highest level, moved by r²SCAN's step from its k-point to the true top, and the gap of 6.8 eV is HSE06's by our DFT code.", "As the Fermi level rises through the gap, the defect's charge goes from +2 to 0. (+2/0) lies 3.79 eV above the valence-band top and 3.05 eV below the conduction-band bottom. It takes more than one electron at once (negative U), and there the charge +1 lies 1.94 eV higher. No negative state was found to be stable in the gap.", "Counting from the valence-band top, the study from r²SCAN's energies, in the same gap, has (+2/0) at 3.71 eV.", "At a charge of +2, its 2 nearest Si (at first 1.63 to 1.66 Å away) move about 0.85 Å outwards. At a charge of 0, its 2 nearest Si (at first 1.63 to 1.66 Å away) move about 0.25 Å inwards.", "No run was made at a negative charge, since the search stops where PBEsol shows no level of the defect's own for more electrons, so such a state isn't ruled out.", "HSE06 often makes so wide a gap too narrow, by a few tenths of an eV or, in the widest, by over 2 eV, so levels may lie further from one edge or both than is given, and one just inside the true gap may be missed."]}, "run_times": {"this_property": ["Our DFT code, r²SCAN single point (32 atoms, 24 k-points): 22 s on 4 vCPUs (AMD EPYC).", "Our DFT code, HSE06 single point with band energies (32 atoms, 12 k-points, bands at 3 k-points): 1.8 min on 16 vCPUs (AMD EPYC).", "Our DFT code, r²SCAN single point with band energies (32 atoms, 48 k-points, bands at 4 k-points): 25 s on 16 vCPUs (AMD EPYC).", "Our DFT code, r²SCAN DFPT Γ-point phonons, permittivity and Born charges with their ground state (32 atoms, 24 k-points, further k-points of its own for the field's response): 81 s on 16 vCPUs (AMD EPYC).", "pydefect, finite-size charge corrections, 10 runs: 2 to 3 s each on 4 vCPUs, summing to 24 s.", "Its runs, timed or not, include those on the perfect crystal, and the semilocal search for the defect's structures."]}}